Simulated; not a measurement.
{"formula": "V(SO4)2", "space_group": "C2/m", "property": "phonon spectrum", "method": {"name": "harmonic phonons by finite displacements in r²SCAN+U+rVV10", "program": "The DFT code for the forces and phonopy 4.13 for the interpolation, with our own scripts for the force constants and sums", "known_error": "In our tests of r²SCAN on magnetic insulators, mostly with a U, the highest optical frequency at Γ, without any longitudinal shift, was typically 1% from the measured one and at worst 35% (17 crystals), and the entropy, which lacks the spins' part, up to 22% too low (4)."}, "notes": ["The force constants are from frozen waves at 6 distinct wavevectors, on a superlattice that is at least 9 Å across.", "The LO–TO splitting is from Born charges and ε∞ found by perturbation theory with PBEsol+U, on the crystal as relaxed in PBEsol+U, with a U of 2.4 eV on V, so the longitudinal modes and the highest frequency are less sure than the rest.", "The optical frequencies at Γ are without the shift of the longitudinal modes.", "The sums over the modes are given whether or not the crystal survives to each temperature, and leave out anharmonicity, thermal expansion and the spins' part.", "An instability between the calculated wavevectors could be missed, as could a weak one to a uniform strain.", "The Debye temperature is that of a Debye spectrum with the same mean frequency, and can lie far from the usual one, which rests on the sound waves.", "The dispersion's lines are in the reciprocal axes of the conventional cell, and run from Γ up to the wave that doubles the primitive cell. A point with * is interpolated, which is least sure for the lowest branches, and can make a real mode imaginary. At ζ = 0 the longitudinal modes have their shift for that direction. On a superlattice under 10 Å across, a low mode with * can be off by half or more, as one was in our test of HfVGe. Here the interpolation may well make the lowest modes too soft.", "Wavevectors q are in the reciprocal axes of the conventional cell.", "The remaining notes are on the crystal's structure and ground state.", "r²SCAN+U+rVV10 can choose the wrong magnetic order, or give one to a crystal that really has none.", "A U can give moments to a compound with one d electron that really has none, as it does the metal SrVO₃, and VO₂, whose ions really pair."], "caution": "Some of these results are doubtful; see the notes after them.", "structure": {"cell": {"a": 9.191, "b": 6.614, "c": 4.558, "beta": 99.3}, "sites": [["V", "2a", 0, 0, 0], ["S", "4i", 0.1989, 0, 0.6601], ["O", "4i", 0.1552, 0, 0.3265], ["O", "4i", 0.3542, 0, 0.7375], ["O", "8j", 0.1191, 0.1747, 0.7811]], "relaxed_in": "r²SCAN+U+rVV10 (U = 1 eV on V)", "starting_structure": "a calculated one from the Alexandria database"}, "values": {"has_imaginary_modes": false, "highest_frequency_cm-1": 1416, "optical_frequencies_at_gamma_cm-1": [86, 108, 142, 195, 196, 225, 236, 250, 290, 319, 319, 374, 403, 437, 495, 511, 565, 571, 578, 604, 668, 672, 927, 931, 945, 950, 954, 962, 1364, 1365], "highest_longitudinal_frequency_at_gamma_cm-1": 1415, "frequencies_at_zone_boundary_cm-1": {"q = (1/2, 1/2, 0)": [26, 47, 69, 70, 115, 145, 188, 198, 225, 241, 248, 290, 316, 319, 374, 403, 459, 502, 508, 566, 579, 586, 600, 671, 678, 927, 932, 944, 952, 964, 977, 1372, 1379], "q = (1, 0, 0)": [45, 62, 66, 84, 119, 148, 184, 201, 223, 245, 245, 291, 313, 318, 372, 403, 472, 508, 509, 576, 581, 588, 589, 671, 687, 928, 937, 941, 947, 967, 970, 1355, 1408], "q = (0, 0, 1/2)": [51, 68, 93, 100, 110, 140, 194, 194, 201, 250, 268, 286, 296, 340, 367, 430, 431, 519, 525, 577, 591, 592, 594, 684, 703, 936, 941, 951, 951, 954, 1138, 1358, 1362], "q = (1/2, 1/2, 1/2)": [62, 86, 92, 98, 108, 149, 191, 198, 203, 244, 270, 287, 295, 339, 376, 421, 427, 516, 528, 579, 587, 588, 594, 689, 694, 936, 939, 947, 958, 965, 1102, 1360, 1366], "q = (1, 0, 1/2)": [79, 90, 90, 103, 109, 158, 188, 202, 204, 242, 273, 287, 295, 339, 386, 413, 424, 513, 530, 577, 582, 590, 597, 680, 703, 935, 941, 952, 955, 967, 1078, 1365, 1368]}, "dispersion_cm-1": {"(ζ, 0, 0)": {"ζ = 0": [0, 0, 0, 86, 108, 142, 195, 196, 226, 236, 250, 290, 319, 319, 374, 403, 477, 495, 512, 571, 578, 582, 604, 672, 687, 927, 944, 950, 954, 962, 965, 1365, 1417], "ζ = 1/2*": [31, 34, 60, 87, 111, 146, 192, 198, 226, 241, 246, 292, 314, 320, 373, 403, 473, 499, 511, 576, 577, 582, 599, 671, 688, 927, 943, 943, 954, 963, 968, 1360, 1413], "ζ = 1": [45, 62, 66, 84, 119, 148, 184, 201, 223, 245, 245, 291, 313, 318, 372, 403, 472, 508, 509, 576, 581, 588, 589, 671, 687, 928, 937, 941, 947, 967, 970, 1355, 1408]}, "(0, ζ, 0)": {"ζ = 0": [0, 0, 0, 86, 110, 142, 196, 199, 225, 236, 250, 290, 319, 319, 374, 403, 437, 495, 511, 565, 578, 581, 604, 668, 672, 927, 931, 945, 954, 962, 979, 1364, 1365], "ζ = 1/2": [42, 46, 60, 70, 115, 146, 189, 202, 224, 240, 249, 290, 317, 318, 372, 403, 456, 502, 508, 567, 579, 587, 598, 671, 676, 927, 931, 944, 954, 964, 979, 1360, 1384], "ζ = 1": [45, 62, 66, 84, 119, 148, 184, 201, 223, 245, 245, 291, 313, 318, 372, 403, 472, 508, 509, 576, 581, 588, 589, 671, 687, 928, 937, 941, 947, 967, 970, 1355, 1408]}, "(0, 0, ζ)": {"ζ = 0": [0, 0, 0, 86, 108, 142, 195, 196, 236, 244, 290, 319, 319, 374, 403, 411, 437, 495, 556, 571, 578, 604, 614, 672, 683, 927, 941, 950, 954, 962, 1155, 1365, 1365], "ζ = 1/4*": [47, 53, 84, 109, 122, 146, 155, 211, 216, 252, 276, 294, 337, 344, 367, 419, 431, 497, 554, 571, 574, 601, 620, 672, 700, 931, 946, 950, 951, 954, 1151, 1361, 1364], "ζ = 1/2": [51, 68, 93, 100, 110, 140, 194, 194, 201, 250, 268, 286, 296, 340, 367, 430, 431, 519, 525, 577, 591, 592, 594, 684, 703, 936, 941, 951, 951, 954, 1138, 1358, 1362]}}, "density_of_states": {"bin_width_cm-1": 100, "percent_of_modes": [10, 12, 14, 9, 7, 15, 6, 2, 0, 16, 2, 1, 0, 6, 0]}, "mean_frequency_cm-1": 519, "mean_frequency_by_element_cm-1": {"V": 298, "S": 645, "O": 515}, "debye_temperature_of_the_mean_frequency_K": 995, "widest_gap_cm-1": 200, "branch_groups": [{"branches": 17, "range_cm-1": [0, 476], "kinetic_energy_percent": {"O": 71, "V": 15, "S": 14}}, {"branches": 6, "range_cm-1": [494, 622], "kinetic_energy_percent": {"O": 82, "S": 13}}, {"branches": 2, "range_cm-1": [648, 726], "kinetic_energy_percent": {"O": 70, "S": 25}}, {"branches": 6, "range_cm-1": [917, 1155], "kinetic_energy_percent": {"O": 72, "S": 26}}, {"branches": 2, "range_cm-1": [1355, 1416], "kinetic_energy_percent": {"O": 59, "S": 41}}], "zero_point_energy_meV_per_atom": 96.5, "vibrational_free_energy_meV_per_atom": {"50 K": 96, "100 K": 94, "200 K": 86, "298 K": 72, "600 K": -2, "1000 K": -151}, "vibrational_entropy_J_per_K_mol_atoms": {"50 K": 1.8, "100 K": 5.0, "200 K": 11.2, "298 K": 16.7, "600 K": 29.8, "1000 K": 41.2}, "isochoric_heat_capacity_J_per_K_mol_atoms": {"50 K": 3.0, "100 K": 6.4, "200 K": 11.9, "298 K": 15.7, "600 K": 21.2, "1000 K": 23.4}, "isochoric_specific_heat_at_298_K_J_per_g_K": 0.708, "mean_on_site_force_constant_N_per_m": {"V": 393, "S": 1144, "O": 365}, "rms_displacement_along_one_axis_at_298_K_Å": null, "rms_displacement_along_one_axis_at_0_K_Å": null, "rms_displacement_by_axis_at_298_K_Å": null}, "ground_state": {"method": "r²SCAN+U+rVV10", "program": "dft", "energy_above_hull_meV_per_atom": 70, "magnetic_order": "ferromagnetic", "kind_of_order_is_decided_in_this_method": false}, "notes_on_the_results": {"notes": ["No mode is imaginary at the wavevectors that were calculated. Between them the interpolation dips to 22i cm⁻¹ in a few modes, which is probably its own error. Calculated directly at q = (0, 1/2, 0), where it gave 21i, the lowest mode is 42 cm⁻¹.", "The zone's boundary is listed only where a wave doubles the cell. The softest mode there has 52% of its kinetic energy on O, 26% on S and 22% on V.", "The displacements are unsettled and may be far off, and the sums at 50 to 200 K are less sure than the rest, since they rest on the longest waves, which the interpolation makes too soft.", "The forces are those of its calculated ferromagnetic order at 0 K.", "The remaining notes are on the crystal's structure and ground state.", "The crystal lies 70 meV per atom above another structure of this formula, one from the Materials Project in space group Pbca.", "The magnetic order is undecided, since the lowest states are too close to rank with confidence.", "The gap depends on the order: in r²SCAN+U+rVV10 and on the same k-points, another state, with opposed spins and no net moment, has a gap that is 0.22 eV wider."]}, "run_times": {"this_property": ["r²SCAN+U+rVV10 single point, 102 runs (spin-polarised): from 6 s (11 atoms, 192 k-points) to 1.9 min (44 atoms, 48 k-points) on 16 vCPUs, summing to 55 min.", "PBEsol+U single point, 4 runs (11 atoms, spin-polarised): from 5 s (36 k-points, light settings) to 10 s (64 k-points) on 4 vCPUs (Intel Xeon), summing to 31 s.", "PBEsol+U search for the lowest filling of the orbitals, 2 runs (11 atoms, spin-polarised, light settings): 4 s (18 k-points) and 21 s (30 k-points) on 4 vCPUs (Intel Xeon).", "PBEsol+U relaxation, 2 runs (11 atoms, spin-polarised): 11 s (60 k-points, 2 steps) and 58 s (64 k-points, 21 steps) on 4 vCPUs (Intel Xeon).", "PBEsol+U relaxation (11 atoms, 216 k-points, spin-polarised, 2 steps): 10 s on 16 vCPUs (Intel Xeon).", "PBEsol+U single point with band energies, 2 runs (11 atoms, 216 k-points, spin-polarised): 5 s (bands at 25 k-points) and 14 s (bands at 115 k-points) on 16 vCPUs.", "PBEsol+U DFPT permittivity and Born charges with their ground state (11 atoms, 90 k-points, further k-points of its own for the field's response, spin-polarised): 62 s on 16 vCPUs (Intel Xeon).", "phonopy, phonon spectrum and thermal properties from given force constants (11 atoms): 5 s on 4 vCPUs (AMD EPYC).", "phonopy, phonon density of states from given force constants (11 atoms): 4 s on 4 vCPUs (AMD EPYC).", "phonopy, phonon dispersion from given force constants (11 atoms): 2 s on 4 vCPUs (AMD EPYC).", "Together these used 15 vCPU-hours."]}}